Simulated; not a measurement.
{"formula": "CaCdO2", "space_group": "P4/mmm", "property": "spin–orbit splittings at the band edges", "method": {"name": "r²SCAN with spin–orbit coupling", "program": "dft", "known_error": "In our tests on 11 semiconductors with no atom heavier than tellurium, r²SCAN's split-off energies were typically 5% under the measured ones (in Carrier and Wei, arXiv:cond-mat/0403409), while its gaps are usually too narrow, and its spin splittings have had only one test against measurement (Sakano et al., arXiv:1205.3005)."}, "notes": ["The bands, and so the gap, were made self-consistent with spin–orbit coupling, with no atom moved.", "The crystal has an inversion, which with time reversal keeps every level twofold, so no band's spins are split.", "The remaining notes are on the crystal's structure and ground state.", "The gap of an oxide of Zn, Cd, In or tetravalent Sn in r²SCAN is often half the real one."], "structure": {"cell": {"a": 3.358, "c": 4.737}, "sites": [["Ca", "1a", 0, 0, 0], ["Cd", "1d", 0.5, 0.5, 0.5], ["O", "1b", 0, 0, 0.5], ["O", "1c", 0.5, 0.5, 0]], "relaxed_in": "r²SCAN", "starting_structure": "a calculated one from the Materials Project"}, "values": {"r²SCAN_gap_without_the_coupling_eV": 1.01, "r²SCAN_gap_with_the_coupling_eV": 1.0, "valence_top_at": "R", "conduction_bottom_at": "Γ", "valence_spin_splitting_meV": 0, "valence_spin_splitting_coefficient_α_eV_Å": 0, "conduction_spin_splitting_meV": 0, "conduction_spin_splitting_coefficient_α_eV_Å": 0}, "measured": ["Measured on Cd0.5Ca0.5O (alloy, Fm-3m): optical gap 2.83 eV."], "ground_state": {"method": "r²SCAN", "program": "dft", "energy_above_hull_meV_per_atom": 2, "magnetic_order": "none"}, "notes_on_the_results": {"notes": ["Without the coupling, neither edge is a threefold level that lies clear of the other bands, so no split-off energy is given."]}, "run_times": {"this_property": ["r²SCAN+SOC single point with band energies (4 atoms, 245 k-points, with a search for the band edges over many further k-points): 6 s on 4 vCPUs (AMD EPYC)."]}}